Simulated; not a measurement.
{"formula": "In2GeSe", "space_group": "I-42d", "property": "infrared spectrum", "method": {"name": "r²SCAN+rVV10, from the harmonic vibrations at Γ and the Born charges, with the response to a field in r²SCAN", "program": "dft", "known_error": "In our tests of r²SCAN on 200 measured infrared and Raman lines of 41 crystals, half of the frequencies were within 1.6% and nine in ten within 7%, soft ones worst, but no intensity was compared with a measurement."}, "notes": ["By symmetry, the optical modes are A1 + 3B1, seen in Raman spectra alone; 3B2 + 6E, seen in both Raman and infrared spectra; and 2A2, seen in neither.", "Only a few kinds of bond are examined in naming a mode's motion, so it may also stretch others.", "The lines are at their harmonic, transverse frequencies. Stability away from Γ wasn't calculated. Intensities are areas, averaged over directions and for a mole of the formula as it's written. A relative one has the largest as 100, and is null where symmetry forbids the line. Brackets give the direction of the field that is absorbed. Only the main shares of the kinetic energy are given."], "caution": "Some of these results are doubtful; see the notes after them.", "values": {"infrared_active_lines": 9, "strongest_line_cm-1": null}, "structure": {"cell": {"a": 6.122, "c": 12.458}, "sites": [["In", "8d", 0.2283, 0.25, 0.125], ["Ge", "4a", 0, 0, 0], ["Se", "4b", 0, 0, 0.5]], "relaxed_in": "r²SCAN+rVV10", "starting_structure": "a calculated one from the Alexandria database"}, "ground_state": {"method": "r²SCAN+rVV10", "program": "dft", "energy_above_hull_meV_per_atom": 15, "magnetic_order": "none"}, "notes_on_the_results": {"notes": ["In r²SCAN+rVV10 the least direct gap is only 0.22 eV, under our limit of 0.3 eV, below which the response to a field may not be converged. So the spectrum's numbers are only as calculated, and none but the number of lines counts as a value.", "The second strongest line, at 148 cm⁻¹, is 89% as strong as the strongest, so a small error could make them change places.", "The Born charges, as means over directions and each element's atoms, are 2.36 for In, −1.26 for Ge and −3.46 for Se.", "The remaining notes are on the crystal's structure and ground state.", "In r²SCAN+rVV10, a gap as narrow as this crystal's is often half the real one, or less."]}, "run_times": {"this_property": ["r²SCAN+rVV10 finite-difference Γ-point phonons with their ground state (8 atoms, 200 k-points): 6.4 min on 4 vCPUs (Intel Xeon Platinum 8488C).", "r²SCAN DFPT permittivity and Born charges with their ground state (8 atoms, 200 k-points, 10×10×10 k-mesh for the density and further k-points of its own for the field's response): 5.5 min on 4 vCPUs (Intel Xeon Platinum 8488C).", "Together these used 48 vCPU-minutes."]}}